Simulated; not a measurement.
{"formula": "HfTi3Pd12", "space_group": "P4/mmm", "property": "Bader charges", "method": {"name": "r²SCAN, with Bader's analysis of the density", "program": "our DFT code", "known_error": "In our tests on over 100 crystals, our DFT code's and VASP's mean charges of an element differed by 0.01 e in the median, and by about 0.3 e at most, in perchlorates, where our DFT code's match a calculation with all the electrons."}, "notes": ["Sites are numbered by element in the order of the structure's list, and are given only where an element's atoms differ by 0.05 e or more.", "A Bader charge is not an oxidation state: in a salt it's usually smaller, and in an alloy it also counts how the atoms share the space.", "Our own script averages the atoms' charges, and gives any maximum of the density on a bond between two like atoms of a non-metal or metalloid to those atoms.", "Electrons between the atoms, as in an electride, count as an atom's unless the density has a maximum there.", "The values leave out spin–orbit coupling."], "structure": {"cell": {"a": 3.919, "c": 15.634}, "sites": [["Hf", "1a", 0, 0, 0], ["Ti", "1b", 0, 0, 0.5], ["Ti", "2g", 0, 0, 0.2535], ["Pd", "1c", 0.5, 0.5, 0], ["Pd", "1d", 0.5, 0.5, 0.5], ["Pd", "2h", 0.5, 0.5, 0.2527], ["Pd", "4i", 0, 0.5, 0.1291], ["Pd", "4i", 0, 0.5, 0.3762]], "relaxed_in": "r²SCAN", "starting_structure": "a calculated one from the Alexandria database"}, "values": {"mean_charges_e": {"Hf": 1.84, "Ti": 1.58, "Pd": -0.55}, "charges_of_unlike_sites_e": {"Pd1": -0.62, "Pd2": -0.52, "Pd3": -0.52, "Pd4": -0.56, "Pd5": -0.54}, "mean_basin_volumes_Å3": {"Hf": 12.2, "Ti": 9.7, "Pd": 16.6}}, "ground_state": {"method": "r²SCAN", "program": "our DFT code", "energy_above_hull_meV_per_atom": 12, "magnetic_order": "none"}, "run_times": {"this_property": ["Our DFT code, r²SCAN single point with Bader charges (16 atoms, 864 k-points): 23 s on 16 vCPUs (AMD EPYC)."]}}